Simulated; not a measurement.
{"formula": "MoCrNi6", "space_group": "Fmmm", "property": "orbital make-up of the electronic states", "method": {"name": "r²SCAN, with Löwdin's projections of the states", "program": "our DFT code", "known_error": "In our tests on 61 crystals, our DFT code and VASP agreed within 0.05 eV on a centre and 1 point on a share nine times in ten, but another choice of orbitals often changes a share by 10 to 60% of itself, and typically moves a centre by 0.1 eV, or by 0.3 for an early metal's d and 0.7 for a metal's p."}, "notes": ["Our DFT code projects the states on free atoms' orbitals, made orthogonal by Löwdin's method, and our own script averages over energy, so counts and shares are approximate.", "A shell's centre is the mean energy of the middle 80% of its filled states, over all its element's atoms, and its marks are the means around their 10% and 90% points. Its count includes its share of the bonds, so a formally empty shell has one too.", "Energies are from the Fermi level, and states are counted down to −12 eV, or −17 for Mo 4d and Cr 3d. A shell may have gaps between its marks, so its centre is a mean and needn't be a level. Weight in a distant band can pull a mark far out, and the centre too.", "Densities of states are of both spins, and are converged to about 5%, except beside narrow peaks and in dips. Those at the Fermi level are averaged over about 0.1 eV, so beside a steep edge they take in its tail.", "The rest of the states lies in shells that aren't named, such as most elements' outer s, or in no orbital, as between the atoms. Most metals' empty p shells aren't projected on, so their neighbours' counts and shares take in part of that weight.", "The remaining notes are on the crystal's structure and ground state.", "r²SCAN puts the magnetic metals Cr, Fe and Co too low in energy beside many of their compounds, so one that has been made can seem unstable, most of all where that element is among its competing phases.", "r²SCAN can give a metal moments that are too large, or that the real one lacks, and can choose the wrong order."], "values": {"filled_shells": {"Mo 4d": {"electrons_per_atom": 5.4, "centre_eV": -3.33, "lower_mark_eV": -5.1, "upper_mark_eV": -0.8}, "Cr 3d": {"electrons_per_atom": 5.1, "centre_eV": -2.33, "lower_mark_eV": -4.6, "upper_mark_eV": -0.4}, "Ni 3d": {"electrons_per_atom": 8.8, "centre_eV": -2.12, "lower_mark_eV": -4.0, "upper_mark_eV": -0.6}}, "states_at_the_fermi_level_per_eV_per_atom": 0.89, "mean_states_per_eV_per_atom_in_ranges_from_the_fermi_level": {"−1.5 to 0 eV": 1.76, "−0.3 to 0 eV": 1.11, "0 to 0.3 eV": 0.82, "0 to 1.5 eV": 0.75}, "shares_at_the_fermi_level_percent": {"Ni 3d": 70, "Cr 3d": 14, "Mo 4d": 10, "the rest": 6}, "states_at_the_fermi_level_per_eV_per_atom_of_its_element": {"Mo 4d": 0.7, "Cr 3d": 0.99, "Ni 3d": 0.84}}, "structure": {"cell": {"a": 5.039, "b": 7.164, "c": 10.023}, "sites": [["Mo", "4a", 0, 0, 0], ["Cr", "4b", 0, 0, 0.5], ["Ni", "8i", 0, 0, 0.2501], ["Ni", "16j", 0.25, 0.25, 0.1287]], "relaxed_in": "r²SCAN", "starting_structure": "a calculated one from the Alexandria database"}, "ground_state": {"method": "r²SCAN", "program": "our DFT code", "energy_above_hull_meV_per_atom": 70, "magnetic_order": "antiferromagnetic"}, "notes_on_the_results": {"notes": ["Within 1.5 eV of the Fermi level the density of states, per eV and atom and averaged over about 0.1 eV, is highest (2.34) at −1.35 eV. Within 1.5 eV of the Fermi level it is lowest (0.50) at +1.00 eV."]}, "run_times": {"this_property": ["Our DFT code, r²SCAN single point with density of states (16 atoms, 320 k-points, 2,025-point k-mesh for the density of states, spin-polarised): 97 s on 16 vCPUs (AMD EPYC)."]}}